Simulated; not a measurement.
{"formula": "Al3BN4", "space_group": "Cm", "property": "refractive index and optical absorption", "method": {"name": "r²SCAN by independent particles, moved to HSE06's gap, without excitons, local fields, phonons or spin–orbit coupling", "program": "dft", "known_error": "In our tests on 54 crystals with direct gaps over 1.2 eV, it missed the refractive index measured below the gap by 3% on average, while Abbe numbers were about a quarter too high, and absorption near the edge was often only half the measured."}, "notes": ["The remaining notes are on the crystal's structure and ground state.", "The gap in r²SCAN is typically 20 to 30% too narrow, by our tests."], "values": {"refractive_index_at_long_wavelengths": 2.05, "electronic_permittivity": 4.2, "refractive_index_at_589_nm": 2.08, "refractive_index_at_589_nm_by_polarisation": {"at 28° from c": 2.07, "along b": 2.09, "at 56° from a": 2.1}, "birefringence_at_long_wavelengths": 0.026, "birefringence_at_589_nm": 0.029, "abbe_number": 44, "onset_of_direct_absorption_at_1_per_μm_eV": 5.32, "onset_above_band_gap_eV": 0.04, "onset_of_direct_absorption_at_10_per_μm_eV": 6.35, "direct_absorption_at_589_nm_per_μm": 0, "efficiency_of_an_ideal_solar_cell_0.5_μm_thick_by_direct_absorption_percent": 0.0}, "structure": {"cell": {"a": 10.835, "b": 2.993, "c": 5.17, "beta": 117.64}, "sites": [["Al", "2a", 0, 0, 0], ["Al", "2a", 0.2391, 0, 0.5791], ["Al", "2a", 0.4838, 0, 0.4781], ["B", "2a", 0.7332, 0, 0.0493], ["N", "2a", 0.0495, 0, 0.3857], ["N", "2a", 0.2869, 0, 0.2625], ["N", "2a", 0.5668, 0, 0.8904], ["N", "2a", 0.7998, 0, 0.8281]], "relaxed_in": "r²SCAN", "starting_structure": "an ordered model of a disordered alloy, made by putting other elements into a structure from the Materials Project or the Crystallography Open Database and relaxing it with the learned potential PET-OMat"}, "ground_state": {"method": "r²SCAN", "program": "dft", "energy_above_hull_meV_per_atom": 259, "magnetic_order": "none"}, "notes_on_the_results": {"notes": ["Every transition is moved up by 0.78 eV, which makes the least direct gap 5.29 eV, as in HSE06. That is also its band gap.", "The transition across r²SCAN's least direct gap, at Γ, is allowed: its Kane energy 2|p|²/m is 3.08 eV, as a mean over polarisations. Another strong transition lies only 0.05 eV higher, and isn't counted.", "Some polarisation reaches 1 per μm at 5.29 eV, and at 5.49 eV all of them do, a spread of 0.20 eV. The first polarisation lies along b and the last at 27° from a, 90° apart.", "Up to 12 eV, the mean ε₂, smoothed, has peaks of 6.6 at 9.3 eV and 6.4 at 10.6 eV.", "The onsets share the error of HSE06's gap. In our tests on crystals other than halides to which it gave 4 to 6 eV, HSE06 missed 14 measured band gaps by 0.4 eV on average, nearly always too narrow, and 28 edges of absorption by as much, either way."]}, "run_times": {"this_property": ["HSE06 single point with band energies (8 atoms, 80 k-points, bands at 2 k-points): 9 s on 16 vCPUs (AMD EPYC).", "r²SCAN single point with independent-particle optics, 2 runs (8 atoms, 240 k-points): 6 s (1 k-point for the optics, 14 empty bands) and 39 s (20 empty bands) on 4 vCPUs (AMD EPYC).", "Together these used 5.4 vCPU-minutes."]}}